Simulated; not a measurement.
{"material": "amorphous Si₈₉Ge₁₁ oxide", "family": "silicate glasses and oxynitrides", "design": {"base": "Si", "second": "Ge", "second_percent": 11, "third": null, "third_percent": 0, "fourth": null, "fourth_percent": 0, "nitrogen": 0}, "nominal_atomic_percent": {"Ge": 3.67, "O": 66.67, "Si": 29.67}, "method": "One cell of this glass, which learned potentials quenched from the melt and DFT then relaxed. One cell's values scatter about the glass's. Springs kept the hot anions from pairing. So fast a quench leaves more disorder than a real glass has, and the composition may really crystallise or unmix. VASP then calculated the cells in r²SCAN+rVV10 at one k-point, without spin. A cell counts as relaxed if no force is over 0.15 eV/Å. A learned potential proposes how the ions follow a strain or a field, and directions in which it slides are pinned. That can leave one cell's modulus a fifth too high. The moduli are Voigt's averages, an upper bound. Neighbours are counted within 1.32 times the cation's usual distance to its three nearest anions, and their means are over the cations. The mean bond length averages each kind of bond's median. The formation energy is from the elements' crystals and molecules, whose runs had their own cutoff and k-meshes, with no correction. The electrons' responses are plain r²SCAN's. The spectrum is of independent electrons on a finer mesh, with the empty bands raised by HSE06's shift. Tauc's line is fitted where α is 30,000 to 100,000 per cm, and no gap is given where it ends well below the cells' lowest transitions. The index is at 633 nm, from ε∞ in a finite field, with that spectrum's dispersion.", "check_against_measurements": {"summary": "Against measurements on dense films and bulk glasses of oxides and oxynitrides, this method's mean error, and its root-mean-square error in a change, were: density 1% low and 5% (45 cases); Young's modulus 18% low and 21% (29 cases); index 1% high and 3% (34 cases); dielectric constant κ 3% low and 37% (76 cases); Tauc gap 13% low and 23% (31 cases, and 1 with no value). Over amorphous materials of all sorts, they were 1% high and 2% for 50 bond lengths, and 1% high and 13% for 53 coordination numbers. No formation energy or thermal conductivity was compared.", "properties": {"density": {"bar": "met", "least_change_taken_as_resolved": "12%"}, "Young's modulus": {"bar": "missed, with an error in a change of 21% (23% among films), against a bar of 11% and 64% for predicting no change", "least_change_taken_as_resolved": "26%"}, "refractive index": {"bar": "missed, with an error in a change of 4.1% among films, against a bar of 3.5% and 19% for predicting no change", "least_change_taken_as_resolved": "7%"}, "dielectric constant κ": {"bar": "missed, with an error in a change of 37% (45% among films), against a bar of 15% and 90% for predicting no change", "least_change_taken_as_resolved": "57%"}, "Tauc gap": {"bar": "missed, with an error in a change of 23%, against a bar of 9% and 39% for predicting no change", "least_change_taken_as_resolved": "26%"}, "mean bond length": {"bar": "missed, with an error in a change of 2.7% among films, against a bar of 2% and 22% for predicting no change", "least_change_taken_as_resolved": "4%"}, "mean coordination number": {"bar": "missed, with an error in a change of 13% (15% among films), against a bar of 10% and 69% for predicting no change", "least_change_taken_as_resolved": "17%"}}}, "atoms_in_the_cell": {"Ge": 4, "O": 68, "Si": 30}, "density_g_per_cm3": 2.501, "youngs_modulus_gpa": 78.933, "mean_coordination": 4.0, "mean_bond_length_angstrom": 1.637, "formation_energy_ev_per_atom": -2.817, "static_dielectric_constant": 4.138, "refractive_index": 1.5, "bulk_modulus_gpa": 46.698, "shear_modulus_gpa": 32.395, "electronic_dielectric_constant": 2.225, "hse06_gap_between_levels_at_gamma_ev": 6.273, "failures": [], "structure_from_the_learned_potential": {"cubic_cell_side_angstrom": 11.388, "positions_angstrom": {"Ge": [[6.824, 8.494, 8.589], [8.754, 8.645, 6.093], [2.51, 0.417, 9.657], [1.027, 1.651, 2.425]], "O": [[4.592, 5.152, 1.886], [4.142, 8.758, 10.397], [3.651, 11.388, 8.383], [6.77, 2.815, 5.831], [4.535, 1.577, 5.559], [5.609, 0.008, 10.065], [6.033, 0.92, 7.57], [6.934, 9.698, 3.198], [4.222, 3.639, 3.972], [0.268, 9.909, 7.237], [11.151, 0.901, 6.271], [1.761, 7.94, 11.212], [10.481, 3.745, 0.911], [11.009, 0.818, 1.74], [10.206, 5.422, 7.877], [3.698, 5.841, 8.157], [2.49, 8.996, 6.057], [0.247, 1.84, 3.961], [10.784, 2.857, 8.308], [3.484, 10.017, 3.575], [8.375, 8.296, 7.792], [9.75, 10.11, 1.177], [1.094, 8.875, 3.931], [2.63, 0.898, 2.549], [2.106, 10.426, 10.617], [2.197, 8.705, 8.657], [2.111, 2.353, 5.525], [6.448, 3.392, 2.549], [0.795, 5.724, 0.791], [1.729, 11.232, 5.006], [5.958, 4.531, 7.711], [6.889, 0.293, 5.097], [10.221, 1.71, 10.568], [10.002, 0.247, 8.433], [7.462, 7.844, 5.176], [8.39, 3.513, 7.675], [1.165, 3.589, 10.657], [6.002, 6.99, 8.514], [6.756, 8.525, 10.338], [1.451, 3.241, 1.83], [6.205, 4.134, 0.054], [3.073, 1.685, 10.723], [5.844, 9.787, 7.949], [6.158, 5.703, 3.834], [5.403, 0.435, 3.075], [8.146, 8.157, 1.346], [5.315, 6.558, 6.083], [3.597, 4.28, 11.068], [10.497, 7.723, 0.048], [6.881, 10.564, 0.794], [0.467, 6.359, 9.625], [10.19, 8.167, 5.202], [9.169, 10.36, 6.281], [5.589, 8.333, 1.253], [4.276, 10.918, 1.023], [5.83, 1.626, 0.666], [7.67, 5.324, 5.904], [8.226, 2.594, 0.657], [1.03, 1.011, 9.004], [1.327, 4.927, 7.514], [10.447, 7.976, 2.606], [2.962, 3.304, 8.722], [0.582, 7.359, 7.158], [9.255, 4.117, 10.044], [5.062, 6.415, 10.97], [10.376, 10.397, 3.682], [8.356, 0.448, 2.832], [3.648, 4.102, 6.353]], "Si": [[5.354, 4.465, 3.135], [5.382, 7.974, 11.068], [0.502, 6.931, 11.129], [1.402, 8.754, 7.258], [2.552, 8.925, 10.215], [0.643, 4.118, 0.723], [10.869, 1.449, 9.106], [6.077, 1.365, 6.011], [9.525, 3.026, 11.221], [2.705, 3.211, 10.306], [3.626, 2.89, 5.294], [6.918, 11.307, 3.515], [7.193, 4.046, 6.781], [3.919, 11.269, 2.583], [4.873, 5.013, 0.306], [9.673, 4.015, 8.477], [6.916, 9.169, 1.654], [9.842, 11.226, 2.371], [2.862, 4.528, 7.683], [6.701, 2.924, 1.009], [5.209, 5.974, 7.594], [5.28, 11.214, 8.501], [9.726, 8.484, 1.249], [10.868, 8.851, 3.889], [6.675, 6.407, 5.2], [0.301, 6.05, 8.049], [10.477, 11.003, 7.017], [5.636, 0.084, 0.285], [2.252, 9.768, 4.631], [0.972, 1.232, 5.259]]}}, "structure_relaxed_by_dft": {"cubic_cell_side_angstrom": 11.382, "positions_angstrom": {"Ge": [[6.823, 8.492, 8.591], [8.742, 8.651, 6.084], [2.51, 0.418, 9.659], [1.042, 1.648, 2.422]], "O": [[4.588, 5.154, 1.886], [4.142, 8.764, 10.388], [3.649, 0.004, 8.382], [6.752, 2.827, 5.83], [4.531, 1.56, 5.545], [5.612, 0.006, 10.054], [6.034, 0.922, 7.562], [6.966, 9.695, 3.197], [4.222, 3.634, 3.971], [0.253, 9.907, 7.213], [11.135, 0.912, 6.266], [1.764, 7.931, 11.209], [10.481, 3.726, 0.936], [11.032, 0.802, 1.723], [10.195, 5.421, 7.876], [3.686, 5.832, 8.161], [2.491, 9.0, 6.063], [0.24, 1.844, 3.948], [10.776, 2.852, 8.308], [3.491, 10.015, 3.579], [8.377, 8.296, 7.789], [9.748, 10.099, 1.165], [1.098, 8.864, 3.932], [2.652, 0.91, 2.556], [2.108, 10.43, 10.637], [2.183, 8.729, 8.662], [2.108, 2.345, 5.513], [6.443, 3.39, 2.542], [0.79, 5.722, 0.799], [1.71, 11.222, 4.991], [5.945, 4.527, 7.723], [6.901, 0.305, 5.089], [10.221, 1.706, 10.572], [9.991, 0.243, 8.433], [7.44, 7.846, 5.179], [8.377, 3.511, 7.691], [1.153, 3.582, 10.659], [6.002, 6.99, 8.506], [6.754, 8.527, 10.341], [1.471, 3.242, 1.835], [6.192, 4.137, 0.047], [3.066, 1.687, 10.731], [5.838, 9.78, 7.938], [6.159, 5.693, 3.836], [5.419, 0.428, 3.066], [8.144, 8.144, 1.338], [5.293, 6.542, 6.081], [3.579, 4.292, 11.065], [10.494, 7.712, 0.026], [6.885, 10.562, 0.792], [0.487, 6.328, 9.62], [10.174, 8.163, 5.192], [9.151, 10.369, 6.267], [5.584, 8.339, 1.261], [4.28, 10.909, 1.019], [5.821, 1.628, 0.661], [7.654, 5.334, 5.925], [8.216, 2.592, 0.652], [1.028, 0.998, 8.995], [1.321, 4.92, 7.49], [10.451, 7.968, 2.589], [2.949, 3.296, 8.721], [0.577, 7.364, 7.168], [9.271, 4.118, 10.055], [5.053, 6.422, 10.967], [10.374, 10.386, 3.668], [8.369, 0.46, 2.818], [3.651, 4.08, 6.356]], "Si": [[5.35, 4.462, 3.134], [5.378, 7.98, 11.068], [0.509, 6.92, 11.118], [1.396, 8.761, 7.259], [2.55, 8.929, 10.22], [0.646, 4.114, 0.738], [10.863, 1.442, 9.107], [6.077, 1.366, 6.003], [9.526, 3.021, 11.229], [2.696, 3.211, 10.307], [3.624, 2.879, 5.287], [6.938, 11.308, 3.508], [7.183, 4.046, 6.793], [3.931, 11.261, 2.582], [4.861, 5.019, 0.303], [9.669, 4.013, 8.48], [6.923, 9.166, 1.651], [9.85, 11.22, 2.356], [2.854, 4.517, 7.675], [6.692, 2.926, 1.0], [5.197, 5.971, 7.599], [5.279, 11.209, 8.492], [9.725, 8.471, 1.232], [10.867, 8.838, 3.88], [6.659, 6.407, 5.202], [0.301, 6.042, 8.04], [10.46, 11.007, 7.007], [5.638, 0.084, 0.279], [2.256, 9.761, 4.63], [0.96, 1.233, 5.25]]}}, "run_times": ["melt and quench on the learned potential PET-MAD-S 1.6 (with VASP's single points, to correct its pressure), 6 runs (99 to 102 atoms): 4,852 to 7,692 s each on 4 vCPUs (AMD EPYC).", "r²SCAN+rVV10 relaxation in VASP, 6 runs (99 to 102 atoms): 429 to 1,337 s each on 16 vCPUs (AMD EPYC, Intel Xeon).", "r²SCAN response to a field in VASP, 4 runs (99 to 102 atoms): 747 to 2,047 s each on 16 vCPUs (AMD EPYC, Intel Xeon).", "r²SCAN+rVV10 force constants in VASP, 4 runs (99 to 102 atoms): 870 to 1,333 s each on 16 vCPUs (AMD EPYC, Intel Xeon).", "r²SCAN+rVV10 elastic constants in VASP, 6 runs (99 to 102 atoms): 1,480 to 2,246 s each on 16 vCPUs (AMD EPYC, Intel Xeon).", "HSE06 levels in VASP, 4 runs (99 to 102 atoms): 151 to 197 s each on 16 vCPUs (AMD EPYC, Intel Xeon).", "r²SCAN optical spectrum in VASP, 4 runs (99 to 102 atoms): 364 to 738 s each on 16 vCPUs (AMD EPYC, Intel Xeon).", "r²SCAN response to a field in VASP (again, by damped steps, as the Born charges had missed their sum rule), 2 runs (99 to 102 atoms): 1,596 to 3,075 s each on 16 vCPUs (AMD EPYC)."]}